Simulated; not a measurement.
{"formula": "CsSmCdSe3", "space_group": "Cmcm", "property": "an insulator's quasiparticle gap, as photoemission measures it", "method": {"name": "a repeat of G₀W₀, starting from the crystal as relaxed in r²SCAN+rVV10", "program": "Our DFT code for the ground state", "settings": {"start": "r²SCAN"}, "as_run": ["VASP couldn't repeat G₀W₀ from r²SCAN. VASP has no PAW file for GW of Sm."], "the_first_calculation_in_general": "One step of many-body perturbation theory corrects a starting functional's band edges for screened exchange and correlation. Excitons, phonons and spin–orbit coupling, which usually lower absorption edges, are left out. Started from r²SCAN it averaged 0.1 eV above 24 simple solids' measured gaps, and started from HSE06 0.3, scattering by 0.2. From r²SCAN, shallow filled d levels left gaps too narrow, by 1.4 eV in CuCl and 0.5 in ZnO, probably partly because our basis is incomplete. Our DFT code calculates the quasiparticle levels. Our own scripts extrapolate them in plane waves and k-points, interpolate the corrections onto the crystal's denser bands, and for heavy atoms may estimate spin–orbit coupling from its effect in r²SCAN.", "caveats": ["Our PAW files hold the 4f electrons of Sm in the core, as those of a trivalent ion, so its 4f moments and levels are left out unless a method treats that shell by name."]}, "structure": {"cell": {"a": 4.306, "b": 15.795, "c": 11.225}, "sites": [["Cs", "4c", 0, 0.2572, 0.25], ["Sm", "4a", 0, 0, 0], ["Cd", "4c", 0, 0.5419, 0.25], ["Se", "4c", 0, 0.9399, 0.25], ["Se", "8f", 0, 0.3771, 0.5483]], "relaxed_in": "r²SCAN+rVV10", "starting_structure": "a measured one from the Crystallography Open Database"}, "values": {}, "notes_on_the_results": {"notes": ["VASP couldn't repeat G₀W₀ from r²SCAN. VASP has no PAW file for GW of Sm."]}}